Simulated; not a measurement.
{"formula": "Ta3CrGa2C2", "space_group": "P3m1", "property": "plasma frequency and Fermi velocity", "method": {"name": "r²SCAN", "program": "The DFT code and BoltzTraP2 26.3.1", "known_error": "In our tests on 28 metals, its plasma frequencies missed the measured ones by 13% in the median and were mostly too high, most of all in the magnets Fe and FeSn, at 1.7 and 2.6 times the measured."}, "notes": ["BoltzTraP2 interpolated the bands from 654 irreducible k-points. The sums over the Fermi surface are at 300 K, without spin–orbit coupling. The plasma frequency is Drude's, unscreened. All electrons are taken to have one mean free path λ, which isn't calculated. Correlations that make electrons heavier are left out.", "These are the figures of the magnetic order that is given, and can change much with that order.", "The remaining notes are on the crystal's structure and ground state.", "r²SCAN puts the magnetic metals Cr, Fe and Co too low in energy beside many of their compounds, so one that has been made can seem unstable, most of all where that element is among its competing phases.", "r²SCAN can give a metal moments that are too large, or that the real one lacks, and can choose the wrong order."], "caution": "The crystal's structure or ground state is in some doubt; see the notes after the results.", "values": {"plasma_frequency_eV": 3.23, "rms_fermi_velocity_1e5_m_per_s": 3.89, "resistivity_times_mean_free_path_1e-16_ohm_m2": 21.6, "lowest_plasma_frequency_eV": 0.87, "highest_plasma_frequency_eV": 3.91, "resistivity_times_mean_free_path_along_best_axis_1e-16_ohm_m2": 15.0, "resistivity_times_mean_free_path_along_worst_axis_1e-16_ohm_m2": 169}, "structure": {"cell": {"a": 3.077, "c": 13.363}, "sites": [["Ta", "1a", 0, 0, 0], ["Ta", "1a", 0, 0, 0.3252], ["Ta", "1b", "1/3", "2/3", 0.5112], ["Cr", "1b", "1/3", "2/3", 0.8312], ["Ga", "1a", 0, 0, 0.6758], ["Ga", "1b", "1/3", "2/3", 0.1622], ["C", "1c", "2/3", "1/3", 0.4188], ["C", "1c", "2/3", "1/3", 0.9026]], "relaxed_in": "r²SCAN", "starting_structure": "a calculated one from the Open Quantum Materials Database"}, "ground_state": {"method": "r²SCAN", "program": "dft", "energy_above_hull_meV_per_atom": 65, "magnetic_order": "antiferromagnetic", "kind_of_order_is_decided_in_this_method": false}, "notes_on_the_results": {"notes": ["The plasma frequency is 3.91 eV in the ab plane and 0.87 along c, with a root mean square of 3.23. On their own k-mesh, these sums have 0.36 states per eV and atom at the Fermi level.", "The resistivity times λ is 15.0 × 10⁻¹⁶ Ω m² in the ab plane and 169 along c, with a harmonic mean of 21.6.", "The remaining notes are on the crystal's structure and ground state.", "The magnetic order is undecided, since the lowest states are too close to rank with confidence."]}, "run_times": {"this_property": ["r²SCAN single point with band energies, 7 runs (16 atoms, 512 k-points, spin-polarised): from 32 s (bands at 48 k-points) to 97 s (bands at 654 k-points) on 16 vCPUs (AMD EPYC), summing to 8.4 min.", "BoltzTraP2, band interpolation and Boltzmann transport, 4 runs (16 atoms, 20 bands): from 8 s (48 irreducible k-points) to 11 s (654 irreducible k-points) on 4 vCPUs (AMD EPYC), summing to 36 s.", "Together these used 2.3 vCPU-hours."]}}